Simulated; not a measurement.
{"material": "amorphous Hf₃₃Al₂₉La₂₅Zr₁₃ oxide", "family": "amorphous high-κ oxides", "design": {"base": "Hf", "second": "Al", "second_percent": 29, "third": "Zr", "third_percent": 13, "fourth": "La", "fourth_percent": 25, "nitrogen": 0}, "nominal_atomic_percent": {"Al": 10.62, "Hf": 12.09, "La": 9.16, "O": 63.37, "Zr": 4.76}, "method": "One cell of this glass, which learned potentials quenched from the melt and DFT then relaxed. One cell's values scatter about the glass's. Springs kept the hot anions from pairing. So fast a quench leaves more disorder than a real glass has, and the composition may really crystallise or unmix. VASP then calculated the cells in r²SCAN+rVV10 at one k-point, without spin. A learned potential proposes how the ions follow a strain or a field, and directions in which it slides are pinned. That can leave one cell's modulus a fifth too high. The moduli are Voigt's averages, an upper bound. Neighbours are counted within 1.32 times the cation's usual distance to its three nearest anions, and their means are over the cations. The mean bond length averages each kind of bond's median. The formation energy is from the elements' crystals and molecules, with no correction. The electrons' responses are plain r²SCAN's. The spectrum is of independent electrons on a finer mesh, with the empty bands raised by HSE06's shift. Tauc's line is fitted where α is 30,000 to 200,000 per cm, and no gap is given where it ends well below the cells' lowest transitions. The index is at 633 nm, from ε∞ in a finite field, with that spectrum's dispersion.", "check_against_measurements": {"summary": "Against measurements on dense films and bulk glasses of oxides and oxynitrides, this method's mean error, and its root-mean-square error in a change, were: density 1% low and 5% (45 cases); Young's modulus 18% low and 21% (29 cases); index 1% high and 3% (34 cases); dielectric constant κ 3% low and 37% (76 cases); Tauc gap 13% low and 23% (31 cases, and 1 with no value). Over amorphous materials of all sorts, they were 1% high and 2% for 50 bond lengths, and 1% high and 13% for 53 coordination numbers. No formation energy or thermal conductivity was compared.", "properties": {"density": {"bar": "met", "least_change_taken_as_resolved": "12%"}, "Young's modulus": {"bar": "missed, with an error in a change of 21% (23% among films), against a bar of 11% and 64% for predicting no change", "least_change_taken_as_resolved": "26%"}, "refractive index": {"bar": "missed, with an error in a change of 4.1% among films, against a bar of 3.5% and 19% for predicting no change", "least_change_taken_as_resolved": "7%"}, "dielectric constant κ": {"bar": "missed, with an error in a change of 37% (45% among films), against a bar of 15% and 90% for predicting no change", "least_change_taken_as_resolved": "57%"}, "Tauc gap": {"bar": "missed, with an error in a change of 23%, against a bar of 9% and 39% for predicting no change", "least_change_taken_as_resolved": "26%"}, "mean bond length": {"bar": "missed, with an error in a change of 2.7% among films, against a bar of 2% and 22% for predicting no change", "least_change_taken_as_resolved": "4%"}, "mean coordination number": {"bar": "missed, with an error in a change of 13% (15% among films), against a bar of 10% and 69% for predicting no change", "least_change_taken_as_resolved": "17%"}}}, "atoms_in_the_cell": {"Al": 11, "Hf": 13, "La": 9, "O": 66, "Zr": 5}, "density_g_per_cm3": 6.348, "youngs_modulus_gpa": 101.624, "mean_coordination": 5.763, "mean_bond_length_angstrom": 2.133, "formation_energy_ev_per_atom": -3.606, "bulk_modulus_gpa": 100.169, "shear_modulus_gpa": 38.178, "failures": [], "structure_from_the_learned_potential": {"cubic_cell_side_angstrom": 11.196, "positions_angstrom": {"Al": [[6.895, 8.397, 9.521], [1.837, 10.8, 0.692], [9.163, 9.9, 8.278], [1.524, 8.315, 4.832], [10.74, 6.002, 10.198], [5.736, 5.474, 9.884], [7.957, 4.092, 9.973], [2.791, 10.485, 6.67], [7.922, 0.707, 1.679], [1.164, 8.297, 11.051], [7.696, 0.993, 9.999]], "Hf": [[3.459, 2.021, 11.064], [6.107, 11.098, 7.082], [3.46, 3.612, 3.217], [6.406, 3.635, 1.82], [9.626, 9.563, 0.031], [10.672, 10.139, 2.869], [9.599, 0.62, 5.598], [1.014, 1.882, 2.896], [10.706, 3.982, 7.49], [6.592, 1.36, 4.389], [6.388, 5.888, 4.298], [1.889, 2.699, 5.855], [0.277, 7.993, 7.939]], "La": [[3.629, 8.363, 8.883], [7.471, 9.136, 4.062], [4.334, 6.942, 1.59], [3.742, 10.805, 3.433], [9.698, 3.886, 3.959], [8.351, 6.381, 7.148], [10.736, 2.896, 11.094], [8.567, 6.596, 1.418], [0.762, 0.425, 8.744]], "O": [[7.287, 9.569, 8.219], [6.511, 6.788, 8.957], [9.606, 10.009, 4.558], [9.334, 5.033, 10.67], [2.431, 6.98, 4.122], [4.365, 10.101, 7.38], [10.748, 0.884, 3.945], [6.5, 7.28, 2.746], [4.382, 0.565, 10.009], [10.705, 7.408, 0.057], [5.409, 10.895, 5.014], [3.511, 0.295, 1.164], [3.016, 3.246, 9.557], [2.049, 7.49, 1.144], [1.514, 7.33, 9.509], [0.347, 9.694, 0.747], [1.73, 9.561, 7.766], [9.885, 5.009, 5.976], [9.171, 8.873, 2.037], [6.83, 4.663, 5.974], [2.628, 5.21, 2.296], [2.272, 0.958, 6.878], [0.45, 8.435, 3.468], [2.47, 2.656, 1.677], [10.725, 9.375, 9.379], [7.691, 11.018, 5.838], [6.791, 5.028, 0.13], [10.468, 5.732, 2.577], [5.74, 1.834, 6.29], [2.427, 9.768, 5.121], [1.13, 3.572, 4.107], [7.724, 7.122, 5.138], [5.406, 8.846, 10.323], [7.767, 2.274, 2.46], [5.057, 2.905, 0.595], [8.257, 2.507, 10.693], [10.637, 6.083, 8.417], [1.379, 11.067, 2.459], [1.583, 4.324, 7.255], [9.593, 8.403, 7.334], [1.371, 1.064, 10.962], [3.422, 4.075, 5.262], [3.45, 6.233, 7.82], [11.043, 2.53, 8.874], [10.703, 2.836, 2.089], [4.108, 5.912, 10.39], [9.528, 0.095, 1.331], [7.723, 4.869, 2.981], [2.716, 1.697, 4.216], [6.885, 0.277, 0.261], [7.025, 11.13, 2.968], [2.508, 9.569, 10.711], [11.035, 2.421, 6.171], [6.338, 4.078, 8.974], [10.083, 11.118, 7.36], [8.166, 8.292, 10.682], [4.68, 9.277, 1.872], [5.109, 4.896, 2.829], [1.254, 7.36, 6.291], [8.955, 10.97, 9.815], [4.799, 6.632, 5.286], [8.707, 3.928, 8.229], [5.254, 2.419, 3.326], [8.256, 2.245, 5.377], [0.86, 4.875, 10.496], [7.021, 1.239, 8.406]], "Zr": [[3.069, 5.965, 5.88], [6.983, 3.143, 7.21], [2.476, 5.061, 9.272], [1.106, 6.475, 2.557], [5.032, 10.487, 0.226]]}}, "structure_relaxed_by_dft": {"cubic_cell_side_angstrom": 11.206, "positions_angstrom": {"Al": [[6.903, 8.417, 9.531], [1.838, 10.809, 0.691], [9.178, 9.902, 8.3], [1.511, 8.33, 4.833], [10.753, 6.01, 10.203], [5.75, 5.494, 9.888], [7.972, 4.1, 9.98], [2.795, 10.491, 6.683], [7.924, 0.707, 1.682], [1.161, 8.307, 11.059], [7.716, 0.999, 9.999]], "Hf": [[3.467, 2.029, 11.078], [6.114, 11.108, 7.083], [3.49, 3.604, 3.21], [6.434, 3.64, 1.828], [9.638, 9.572, 0.036], [10.681, 10.155, 2.874], [9.612, 0.619, 5.602], [1.025, 1.872, 2.903], [10.711, 3.966, 7.496], [6.607, 1.362, 4.403], [6.401, 5.892, 4.303], [1.886, 2.695, 5.862], [0.287, 7.997, 7.953]], "La": [[3.632, 8.378, 8.91], [7.478, 9.146, 4.019], [4.347, 6.95, 1.586], [3.744, 10.808, 3.444], [9.706, 3.869, 3.952], [8.377, 6.387, 7.146], [10.766, 2.923, 11.118], [8.578, 6.603, 1.417], [0.743, 0.431, 8.748]], "O": [[7.303, 9.596, 8.234], [6.528, 6.804, 8.956], [9.61, 10.014, 4.563], [9.342, 5.049, 10.673], [2.432, 7.01, 4.118], [4.37, 10.1, 7.391], [10.77, 0.868, 3.95], [6.521, 7.275, 2.734], [4.412, 0.572, 10.037], [10.716, 7.422, 0.047], [5.399, 10.915, 5.03], [3.513, 0.296, 1.167], [3.039, 3.262, 9.57], [2.059, 7.484, 1.126], [1.511, 7.333, 9.523], [0.35, 9.701, 0.755], [1.73, 9.567, 7.77], [9.884, 4.99, 5.986], [9.178, 8.875, 2.037], [6.827, 4.658, 5.962], [2.624, 5.213, 2.338], [2.272, 0.954, 6.887], [0.441, 8.441, 3.465], [2.474, 2.66, 1.673], [10.751, 9.384, 9.395], [7.69, 11.048, 5.821], [6.797, 5.039, 0.132], [10.48, 5.729, 2.556], [5.757, 1.839, 6.29], [2.416, 9.785, 5.127], [1.072, 3.527, 4.137], [7.687, 7.159, 5.16], [5.419, 8.859, 10.351], [7.786, 2.271, 2.476], [5.054, 2.912, 0.625], [8.265, 2.517, 10.706], [10.657, 6.08, 8.42], [1.385, 11.068, 2.455], [1.578, 4.303, 7.274], [9.608, 8.405, 7.367], [1.371, 1.067, 10.967], [3.384, 4.082, 5.241], [3.436, 6.255, 7.811], [11.016, 2.523, 8.898], [10.708, 2.797, 2.087], [4.121, 5.935, 10.388], [9.529, 0.08, 1.349], [7.735, 4.868, 2.989], [2.731, 1.709, 4.21], [6.91, 0.28, 0.25], [6.978, 11.148, 2.944], [2.504, 9.576, 10.724], [11.037, 2.387, 6.199], [6.347, 4.091, 8.99], [10.078, 11.114, 7.364], [8.184, 8.299, 10.679], [4.669, 9.279, 1.887], [5.126, 4.898, 2.833], [1.244, 7.371, 6.288], [8.978, 10.982, 9.826], [4.786, 6.622, 5.258], [8.712, 3.945, 8.24], [5.28, 2.437, 3.336], [8.278, 2.25, 5.378], [0.864, 4.885, 10.497], [7.033, 1.242, 8.407]], "Zr": [[3.054, 5.979, 5.866], [6.987, 3.15, 7.224], [2.482, 5.079, 9.273], [1.104, 6.498, 2.551], [5.055, 10.507, 0.249]]}}, "run_times": ["melt and quench on the learned potential PET-MAD-S 1.6 (with VASP's single points, to correct its pressure), 6 runs (98 to 104 atoms): 7,492 to 12,654 s each on 4 vCPUs (AMD EPYC).", "r²SCAN+rVV10 relaxation in VASP, 6 runs (98 to 104 atoms): 364 to 1,035 s each on 16 vCPUs (AMD EPYC, Intel Xeon).", "r²SCAN response to a field in VASP, 4 runs (98 to 101 atoms): 1,517 to 3,140 s each on 16 vCPUs (AMD EPYC, Intel Xeon).", "r²SCAN+rVV10 force constants in VASP, 4 runs (98 to 101 atoms): 647 to 1,019 s each on 16 vCPUs (AMD EPYC, Intel Xeon).", "r²SCAN+rVV10 elastic constants in VASP, 6 runs (98 to 104 atoms): 1,201 to 3,324 s each on 16 vCPUs (AMD EPYC, Intel Xeon).", "HSE06 levels in VASP, 4 runs (98 to 101 atoms): 217 to 338 s each on 16 vCPUs (AMD EPYC, Intel Xeon).", "r²SCAN optical spectrum in VASP, 4 runs (98 to 101 atoms): 736 to 1,213 s each on 16 vCPUs (AMD EPYC, Intel Xeon)."]}